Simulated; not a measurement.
{"material": "amorphous Si₇₆H₁₈C₆ at 2.363 g/cm³", "nominal_atomic_percent": {"C": 6.0, "H": 18.0, "Si": 76.0}, "how_its_cells_were_made": "Learned potentials (NEPs) cooled 6 melts of about 112 atoms (starting temperature 2100 to 2300 K) at 4.7 to 19 K/ps, at the stated density. Of several coolings of each, the amorphous one of lowest energy was annealed by the learned potential PET-MAD. The amorphous ones were 6 from NEP89. VASP, in r²SCAN+rVV10 without spin, then relaxed each glass's atoms at 0 K. Springs hindered gas molecules from forming while it was hot. The density is an input. So fast a quench leaves far more dangling bonds than a real film has, and the composition may really crystallise or unmix.", "caution": "Some of these results are doubtful; see the notes after them.", "remarks": ["Some of these results are doubtful; see the notes after them."], "cell": "Number 1 of 5. One cell's values scatter about the glass's.", "atoms_in_the_cell": {"C": 7, "H": 20, "Si": 86}, "structure": {"method": "A learned potential's quench, last relaxed in r²SCAN+rVV10 by our DFT code.", "cubic_cell_side_angstrom": 12.098, "positions_angstrom": {"C": [[3.7, 0.82, 5.06], [9.48, 6.99, 6.71], [0.45, 1.02, 5.17], [0.3, 7.24, 6.34], [0.04, 7.56, 7.82], [1.88, 10.61, 6.05], [2.11, 3.46, 5.31]], "H": [[4.79, 8.17, 5.4], [0.78, 7.1, 8.48], [10.61, 7.13, 4.11], [0.59, 9.03, 3.74], [2.03, 8.98, 8.33], [2.81, 6.27, 3.12], [0.0, 4.54, 7.81], [1.16, 7.78, 5.94], [11.0, 10.92, 5.13], [1.99, 5.71, 7.83], [1.96, 10.21, 5.03], [3.28, 8.66, 3.73], [3.48, 7.37, 7.44], [2.51, 3.34, 6.32], [2.24, 4.51, 5.04], [0.91, 6.6, 1.86], [2.68, 10.16, 6.63], [0.93, 10.29, 6.47], [0.49, 6.17, 6.19], [0.14, 8.64, 7.96]], "Si": [[3.22, 4.73, 0.44], [1.3, 3.57, 0.93], [4.49, 11.66, 3.8], [9.33, 4.99, 4.07], [0.97, 11.7, 9.29], [11.12, 3.74, 7.0], [10.08, 2.79, 2.47], [8.42, 10.14, 7.25], [8.76, 8.97, 1.93], [7.53, 5.47, 9.88], [9.35, 3.08, 0.31], [2.07, 0.38, 5.99], [5.47, 5.23, 5.47], [7.41, 12.06, 1.45], [4.33, 0.9, 12.0], [2.12, 9.93, 1.12], [9.35, 5.17, 6.38], [5.33, 10.08, 7.28], [5.92, 6.97, 2.79], [5.41, 8.79, 1.47], [11.45, 4.31, 3.47], [7.31, 1.58, 10.27], [0.62, 2.86, 10.94], [4.44, 0.0, 8.21], [1.94, 1.71, 2.25], [7.26, 12.07, 6.39], [11.36, 8.36, 11.62], [5.36, 0.73, 1.99], [0.33, 2.95, 5.2], [8.76, 11.66, 3.28], [5.0, 4.85, 7.7], [6.94, 6.95, 11.49], [10.37, 7.21, 8.38], [3.99, 5.65, 2.43], [0.05, 5.4, 1.57], [4.18, 3.11, 11.17], [4.61, 8.06, 8.12], [2.17, 9.72, 9.59], [6.44, 6.62, 8.19], [7.2, 9.97, 0.58], [0.49, 0.32, 3.41], [6.04, 7.43, 5.04], [8.65, 6.91, 0.99], [2.87, 6.43, 11.0], [6.48, 10.31, 9.39], [6.4, 3.65, 10.76], [3.19, 2.4, 4.15], [5.15, 1.14, 6.33], [11.02, 0.32, 5.97], [1.55, 8.42, 11.4], [7.77, 8.92, 10.68], [2.3, 0.1, 0.56], [7.7, 5.53, 2.45], [7.24, 3.9, 0.83], [8.92, 0.91, 5.13], [8.12, 9.55, 4.06], [9.93, 8.98, 9.86], [4.8, 3.93, 3.69], [2.48, 3.03, 9.51], [10.62, 0.56, 2.36], [5.57, 0.15, 10.21], [7.41, 4.07, 5.91], [8.18, 2.77, 4.04], [10.69, 11.87, 0.2], [2.38, 1.05, 8.2], [0.5, 0.58, 11.3], [0.45, 10.13, 2.72], [4.43, 9.35, 10.02], [10.79, 9.79, 1.24], [6.17, 10.53, 5.0], [7.96, 1.5, 8.14], [8.72, 0.91, 11.93], [10.59, 6.23, 12.08], [7.78, 7.82, 6.7], [11.02, 12.02, 8.24], [3.71, 9.71, 2.76], [9.15, 11.08, 9.26], [10.78, 7.67, 5.5], [9.9, 5.52, 9.93], [10.54, 3.37, 10.37], [4.74, 7.7, 11.62], [10.2, 2.14, 8.41], [2.95, 5.21, 8.85], [6.36, 2.69, 2.57], [6.17, 2.86, 7.42], [9.91, 9.79, 5.52]]}}, "density": {"method": "It's an input.", "g_per_cm3": 2.36}, "pressure": {"method": "The static pressure at that density, in r²SCAN+rVV10 by our DFT code.", "known_error": "It was within 1.5 GPa of VASP's in 19 films. It depends on the quench, and isn't a prediction of a deposited film's stress.", "gpa": 5.5}, "thermal_conductivity": {"method": "Calculated by the harmonic theory of Allen and Feldman, in r²SCAN+rVV10 without spin, by our plane-wave PAW DFT code. That relaxed the cell's atoms again at its volume, to 0.003 eV/Å, and found its force constants by perturbation theory, at 500 eV and the k-point (¼, ¼, ¼). They were interpolated to 4×4×4 wavevectors. The long-ranged forces of the Born charges are left out in this cell, where the filled and empty levels at that k-point, which may be a defect's, lie within 0.5 eV, and the levels there are smeared by 0.05 eV. A mode's diffusivity sums its couplings to the others by the heat flux, and we gave that sum's delta function a Gaussian's standard deviation of 1.2 meV, which is four spacings of the lower half of the modes. The modes have Bose–Einstein statistics, and the structure is frozen at every temperature. Anharmonicity, the long free paths of sound waves, any electrons' heat and a film's interfaces are left out.", "known_error": "It failed its check, and can read far too low. For 17 films of silicon nitride, silicon and carbon at room temperature, it gave a median 0.7 of the measured value, and 0.4 to 1.0 for eight in ten. It told them apart no better than one constant does. Hydrogenated silicon came out at a third of the measured value, and a bulk diamond-like carbon at under a tenth. Three carbon films read 0.8 to 1.5 at room temperature, and 0.4 to 0.9 at 100 K.", "cautions": ["Some of these results are doubtful; see the notes after them."], "at_300_k_w_per_m_k": 0.617, "along_x_y_and_z_at_300_k_w_per_m_k": [0.639, 0.577, 0.634], "by_temperature_w_per_m_k": {"100 K": 0.37, "150 K": 0.483, "200 K": 0.55, "250 K": 0.591, "300 K": 0.617, "400 K": 0.646, "500 K": 0.661, "600 K": 0.67}, "notes_on_the_results": {"cautions": ["In this cell, halving or doubling the Gaussian changes the value at 100 K by 11%."]}}, "notes_on_the_results": {"caution": ["Some or all of this glass's cells have partly unmixed, into domains about as wide as a cell. So the values can depend on the cell's size, and needn't be a uniform glass's."], "remarks": ["One melt gave no relaxation. The relaxation stalled.", "The cells together hold free molecules, which a real film might lose: 2 C2H6, 1 CH4."]}, "run_times": ["r²SCAN+rVV10 relaxation, perturbation theory and Allen–Feldman sums in our DFT code (113 atoms): 1,343 s on 16 vCPUs (AMD EPYC)."]}